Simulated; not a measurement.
{"formula": "RbErP2O7", "space_group": "P2_1/c", "property": "orbital make-up of the electronic states", "method": {"name": "r²SCAN, with Löwdin's projections of the states", "program": "our DFT code", "known_error": "In our tests on 61 crystals, our DFT code and VASP agreed within 0.05 eV on a centre and 1 point on a share nine times in ten, but another choice of orbitals often changes a share by 10 to 60% of itself, and typically moves a centre by 0.1 eV, or by 0.3 for an early metal's d and 0.7 for a metal's p."}, "notes": ["Our DFT code projects the states on free atoms' orbitals, made orthogonal by Löwdin's method, and our own script averages over energy, so counts and shares are approximate.", "A shell's centre is the mean energy of the middle 80% of its filled states, over all its element's atoms, and its marks are the means around their 10% and 90% points. Its count includes its share of the bonds, so a formally empty shell has one too.", "What a shell has below the lowest energy that is counted, as in the 2s bands of N, O and F, is left out, so its count can be short.", "Energies are from the valence-band top, and states are counted down to −12 eV, or −17 for Rb 4p. A shell may have gaps between its marks, so its centre is a mean and needn't be a level. Weight in a distant band can pull a mark far out, and the centre too.", "The shares of the highest filled and the lowest empty state are means over any states that are degenerate with them. Those within 0.3 eV can differ, since a flatter band nearby can outweigh that state.", "The d shell of Er is wide enough to take in part of the neighbours' states, so its weight in the filled states can be too high.", "These states are calculated without spin–orbit coupling, which would split Rb 4p.", "The remaining notes are on the crystal's structure and ground state.", "Er is calculated as trivalent, with its 4f electrons held in the core, so their moment and levels are left out. Its PAW file is pslibrary's, regenerated with an added f projector that was set by agreement with VASP.", "The gap in r²SCAN is usually too narrow, but the 4f levels that are left out, above all Pr's and Tb's, can really lie inside a wide gap, and make the real one narrower still."], "caution": "Some of these results are doubtful; see the notes after them.", "structure": {"cell": {"a": 7.713, "b": 10.877, "c": 8.665, "beta": 105.56}, "sites": [["Rb", "4e", 0.1872, 0.1787, 0.0606], ["Er", "4e", 0.2339, 0.5971, 0.253], ["P", "4e", 0.1298, 0.6006, 0.8178], ["P", "4e", 0.4362, 0.6377, 0.6877], ["O", "4e", 0.0079, 0.5027, 0.7185], ["O", "4e", 0.077, 0.7286, 0.7497], ["O", "4e", 0.1402, 0.5925, 0.9934], ["O", "4e", 0.3295, 0.5706, 0.8022], ["O", "4e", 0.3301, 0.6097, 0.5173], ["O", "4e", 0.3784, 0.0792, 0.767], ["O", "4e", 0.4482, 0.7266, 0.2303]], "relaxed_in": "r²SCAN", "starting_structure": "a calculated one from the Materials Project"}, "values": {"filled_shells": {"Rb 4p": {"electrons_per_atom": 6.0, "centre_eV": -8.51, "lower_mark_eV": -8.6, "upper_mark_eV": -8.4}, "Er 5d": {"electrons_per_atom": 1.2, "centre_eV": -3.38, "lower_mark_eV": -6.4, "upper_mark_eV": -0.9}, "P 3p": {"electrons_per_atom": 1.1, "centre_eV": -4.94, "lower_mark_eV": -8.2, "upper_mark_eV": -2.4}, "O 2p": {"electrons_per_atom": 5.0, "centre_eV": -2.53, "lower_mark_eV": -6.0, "upper_mark_eV": -0.4}}, "shares_within_0.3_eV_of_the_valence_band_top_percent": {"O 2p": 98, "Er 5d": 1, "the rest": 1}, "shares_within_0.3_eV_of_the_conduction_band_bottom_percent": {"O 2p": 2, "Er 5d": 1, "the rest": 96}, "shares_of_the_highest_filled_state_percent": {"O 2p": 98, "the rest": 1}, "shares_of_the_lowest_empty_state_percent": {"Er 5d": 1, "O 2p": 1, "the rest": 98}}, "ground_state": {"method": "r²SCAN", "program": "our DFT code", "energy_above_hull_meV_per_atom": 0, "magnetic_order_without_4f_moments": "none"}, "notes_on_the_results": {"notes": ["The highest energy at which Rb 4p holds most of the states is −8.42 eV, and the next band begins 1.25 eV above that.", "The rest of the states lies in shells that aren't named, such as most elements' outer s, or in no orbital, as between the atoms. At the conduction-band bottom it is so large that the named shells are a poor description. Most metals' empty p shells aren't projected on, so their neighbours' counts and shares take in part of that weight."]}, "run_times": {"this_property": ["Our DFT code, r²SCAN single point with density of states (44 atoms, 36 k-points, 280-point k-mesh for the density of states): 2.1 min on 16 vCPUs (AMD EPYC)."]}}